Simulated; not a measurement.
{"formula": "C5H5AuClOP", "space_group": "Fdd2", "property": "Bader charges", "method": {"name": "r²SCAN+rVV10, with Bader's analysis of the density", "program": "our DFT code", "known_error": "In our tests on over 100 crystals, our DFT code's and VASP's mean charges of an element differed by 0.01 e in the median, and by about 0.3 e at most, in perchlorates, where our DFT code's match a calculation with all the electrons."}, "notes": ["Sites are numbered by element in the order of the structure's list, and are given only where an element's atoms differ by 0.05 e or more.", "A Bader charge is not an oxidation state: in a salt it's usually smaller, and in an alloy it also counts how the atoms share the space.", "Our own script averages the atoms' charges, and gives any maximum of the density on a bond between two like atoms of a non-metal or metalloid to those atoms.", "The values leave out spin–orbit coupling.", "The remaining notes are on the crystal's structure and ground state.", "In a crystal of molecules, the gap in r²SCAN+rVV10 was typically 35 to 45% narrower than by G₀W₀ in our tests."], "structure": {"cell": {"a": 24.972, "b": 27.162, "c": 4.058}, "sites": [["Au", "16b", 0.0376, 0.0442, 0], ["H", "16b", 0.0444, 0.218, 0.2662], ["H", "16b", 0.0524, 0.2688, 0.7372], ["H", "16b", 0.0835, 0.1469, 0.5445], ["H", "16b", 0.0933, 0.4295, 0.4295], ["H", "16b", 0.117, 0.3221, 0.9895], ["C", "16b", 0.0179, 0.1916, 0.3828], ["C", "16b", 0.0373, 0.3009, 0.8665], ["C", "16b", 0.0405, 0.1515, 0.5391], ["C", "16b", 0.0631, 0.375, 0.1812], ["C", "16b", 0.0749, 0.3319, 0.0081], ["P", "16b", 0.003, 0.1057, 0.7145], ["O", "16b", 0.1045, 0.3998, 0.3086], ["Cl", "16b", 0.0898, 0.4876, 0.7862]], "relaxed_in": "r²SCAN+rVV10", "starting_structure": "a measured one from the Crystallography Open Database"}, "values": {"mean_charges_e": {"Au": 0.13, "H": 0.19, "C": -0.2, "P": 1.63, "O": -1.19, "Cl": -0.55}, "charges_of_unlike_sites_e": {"H1": 0.07, "H2": 0.08, "H3": 0.12, "H4": 0.62, "H5": 0.08, "C1": 0.0, "C2": -0.02, "C3": -0.86, "C4": -0.12, "C5": -0.01}, "mean_basin_volumes_Å3": {"Au": 27.1, "H": 5.2, "C": 11.7, "P": 14.1, "O": 16.2, "Cl": 29.9}}, "ground_state": {"method": "r²SCAN+rVV10", "program": "our DFT code", "energy_above_hull_meV_per_atom": 246, "magnetic_order": "none"}, "run_times": {"this_property": ["Our DFT code, r²SCAN+rVV10 single point with Bader charges (56 atoms, 81 k-points): 43 s on 16 vCPUs (AMD EPYC)."]}}